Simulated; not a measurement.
{"formula": "Y3RhIr2In2Sn", "space_group": "Amm2", "property": "Bader charges", "method": {"name": "r²SCAN, with Bader's analysis of the density", "program": "our DFT code", "known_error": "In our tests on over 100 crystals, our DFT code's and VASP's mean charges of an element differed by 0.01 e in the median, and by about 0.3 e at most, in perchlorates, where our DFT code's match a calculation with all the electrons."}, "notes": ["A Bader charge is not an oxidation state: in a salt it's usually smaller, and in an alloy it also counts how the atoms share the space.", "Our own script averages the atoms' charges, and gives any maximum of the density on a bond between two like atoms of a non-metal or metalloid to those atoms.", "Electrons between the atoms, as in an electride, count as an atom's unless the density has a maximum there.", "The values leave out spin–orbit coupling."], "values": {"mean_charges_e": {"Y": 1.7, "Rh": -1.32, "Ir": -1.92, "In": 0.03, "Sn": 0.0}, "mean_basin_volumes_Å3": {"Y": 15.1, "Rh": 22.4, "Ir": 28.7, "In": 21.4, "Sn": 22.1}}, "structure": {"cell": {"a": 3.895, "b": 13, "c": 7.501}, "sites": [["Y", "2a", 0, 0, 0], ["Y", "4d", 0, 0.2046, 0.385], ["Rh", "2a", 0, 0, 0.5832], ["Ir", "4e", 0.5, 0.1647, 0.0935], ["In", "4e", 0.5, 0.128, 0.7183], ["Sn", "2b", 0.5, 0, 0.3358]], "relaxed_in": "r²SCAN", "starting_structure": "a calculated one from the Open Quantum Materials Database"}, "ground_state": {"method": "r²SCAN", "program": "our DFT code", "energy_above_hull_meV_per_atom": 3, "magnetic_order": "none"}, "run_times": {"this_property": ["Our DFT code, r²SCAN single point with Bader charges (9 atoms, 480 k-points): 48 s on 4 vCPUs (AMD EPYC)."]}}